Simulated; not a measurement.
{"step": "C6H6* → cyclo[CCHCHCHCHCH]* + H*", "abbreviations": {"C6H6": "benzene, C6H6"}, "face": "Ni(111)", "about": "Part of a network of reactions for the thermal atomic layer deposition of Ni on itself. The slab was cut from the crystal at rev-vdW-DF2's lattice (a = 3.497 Å), and is 6.1 Å thick, with its lowest 50% of atoms held. It's a magnet in rev-vdW-DF2, with up to 0.7 μB on an atom, and the learned potentials that proposed its structures take no spin. In rev-vdW-DF2's tests of this slab with Cl, CO and an adatom, a finer k-mesh than the energies' moved an energy of adsorption by up to 0.01 eV (0.8%), a wider cell (where the site was the same) by 0.007 eV (0.4%), and more held layers by 0.01 eV (0.6%), where the percentages are of those energies' mean size. r²SCAN+rVV10 makes the clean slab a stronger magnet than rev-vdW-DF2 does (0.81 μB an atom against 0.65), and can stand apart on it: counted from CH₄ and H₂, it puts a C atom 0.48 eV higher, against at most 0.13 on the pure metals without spin.", "method": "Plane-wave PAW DFT in our DFT code. rev-vdW-DF2 made the structures and vibrations, from starts that learned potentials proposed, and r²SCAN+rVV10, optB88-vdW and RPBE are single points on those structures. optB88-vdW is close kin to rev-vdW-DF2, so their agreement shows little, and RPBE has no dispersion, so it binds large fragments too weakly. A star marks what is adsorbed. Each fragment is alone in its cell on a clean face, where a film that grows is crowded and rough. Energies are electronic, with no zero-point energy unless they say so. The slab is Ni64, with its lowest 32 atoms held, in a cell of 0.85 nm² by 22.5 Å, with a dipole correction. Its k-mesh is 2×2 shifted for structures and 3×3 shifted for energies, which are extrapolated from a Gaussian smearing of 0.2 eV. Each energy had a search for lower electronic states. rev-vdW-DF2's also tested for a magnet, and the other methods have spin only where it found one. Wavenumbers are with the slab held still, so by the reduced mass the stretch of a bond to one of its atoms is too low, by up to about half where that atom is much the lighter. Reactants and products are each at their lowest found, and apart, from runs that aren't among those timed here. Free molecules and solids were relaxed in rev-vdW-DF2 too, in cells and meshes of their own, and each method has one cutoff for them and the slab. Atoms count as bonded within 1.22 times the sum of their covalent radii plus 0.1 Å, and hollows of different stacking aren't told apart.", "search": "The learned potential PET-MAD began 18 scans and 40 guesses with the bonds half made, and refined the lowest, which it also tried at 24 other places. Another learned potential climbed from 32 copies of the lowest tops. DFT tried 3 of the lowest paths, and a lower one may exist. Moves between sites and conformers are taken to be faster than the step. One calculator jumped between all these structures, which is the likely cause of any warning on its trajectory's energy.", "known_errors": ["Against 15 barriers of small molecules on Ru, Rh, Ir and NiAl, derived from measurements (three are those of functionals that match molecular beams, one of them RPBE), the mean absolute error was 0.41 eV (46% of the mean size) in rev-vdW-DF2, 0.50 (55%) in r²SCAN+rVV10, 0.35 (39%) in optB88-vdW and 0.16 (18%) in RPBE. On average rev-vdW-DF2 put the 7 from the gas 0.56 eV (77%) too low, the 5 splittings on the surface 0.29 eV (31%) too low and the 3 recombinations 0.28 eV (22%) too high. In rev-vdW-DF2, 29 differences between them of over 0.2 eV (0.87 on average) were 58% off, and 86% had the right sign. So rev-vdW-DF2 missed our pass mark (0.2 eV and 25%, with differences under 50% off and 85% right in sign). RPBE met it. Trends between faces are barely tested. No measured case had a halogen, a precursor or a large ligand, or was on Mo or a silicide.", "A random 162 steps were searched again on PET-MAD alone, about three times as hard and from another seed. In rev-vdW-DF2 its top was over 0.1 eV lower (about 14% of a typical barrier) in 24, and that much higher in 11. Only 10 of the lower ones were converged saddles that lead to the products, and those were at most 0.5 eV lower.", "As a test of the program alone, VASP made r²SCAN+rVV10 single points on the same structures for 1099 steps of smaller fragments without spin. Its barriers differed from our DFT code's by a mean 0.004 eV (0.6% of their mean size), and by at most 0.03."], "outcome": "The top is a saddle that was converged on DFT's forces, with a negative curvature along its mode. DFT relaxations from its two sides gave the structures before and after it. Those could stop at 0.05 eV/Å, so either may be a shelf and no true minimum.", "top_above_the_reactants_eV": {"rev-vdW-DF2": 1.28, "r²SCAN+rVV10": 1.21, "optB88-vdW": 1.35, "RPBE": 1.38, "range": "0.17 eV, 13% of their mean size (0.14 eV without RPBE)"}, "top_above_the_free_molecule_eV": {"rev-vdW-DF2": -0.51, "r²SCAN+rVV10": -0.67, "optB88-vdW": -0.28, "RPBE": 1.37, "range": "2.04 eV, 288% of their mean size (0.39 eV without RPBE)", "signs": "differ, but only by RPBE's"}, "reaction_energy_eV": {"rev-vdW-DF2": 0.74, "r²SCAN+rVV10": 0.71, "optB88-vdW": 0.8, "RPBE": 0.82, "range": "0.11 eV, 14% of their mean size (0.09 eV without RPBE)", "signs": "agree"}, "rates": {"about": "By transition-state theory, at kT/h over the highest in free energy of the top and the two sides, with no tunnelling, diffusion or count of equivalent paths. Where two fragments meet, a constant is per site, and is to be multiplied by both coverages. The adsorbate's atoms vibrate harmonically on a rigid slab, with imaginary modes and those under 50 cm⁻¹ raised to that, which understates the entropy of what is loosely bound.", "°C": [200, 300, 400], "forward": {"rev-vdW-DF2_zero_point_change_to_the_top_eV": -0.2, "rev-vdW-DF2_prefactor_over_the_top_at_300_°C_per_s": "3.3e+13", "log10_rate_constant_per_s": {"rev-vdW-DF2": [1.9, 4.0, 5.5], "r²SCAN+rVV10": [2.6, 4.6, 6.0], "optB88-vdW": [1.1, 3.4, 5.0], "RPBE": [0.8, 3.1, 4.8], "range": [1.8, 1.5, 1.2], "range_without_RPBE": [1.5, 1.2, 1.0]}}, "backward": {"rev-vdW-DF2_zero_point_change_to_the_top_eV": -0.04, "rev-vdW-DF2_prefactor_over_the_top_at_300_°C_per_s": "4.3e+13", "log10_rate_constant_per_s": {"rev-vdW-DF2": [8.3, 9.3, 10.0], "r²SCAN+rVV10": [8.6, 9.6, 10.3], "optB88-vdW": [8.1, 9.2, 9.9], "RPBE": [8.1, 9.1, 9.9], "range": [0.5, 0.5, 0.4], "range_without_RPBE": [0.5, 0.4, 0.4]}}, "from_the_gas": {"about": "Of an ideal gas that is trapped at every collision, and then either leaves or takes this step, on 15 sites a nm².", "collisions_per_site_and_s_at_10_Pa": [9100.0, 8300.0, 7700.0], "log10_chance_per_collision": {"rev-vdW-DF2": [0.0, 0.0, 0.0], "r²SCAN+rVV10": [0.0, 0.0, 0.0], "optB88-vdW": [0.0, -0.1, -0.2], "RPBE": [-16.1, -13.8, -12.1], "range": [16.1, 13.8, 12.1], "range_without_RPBE": [0.0, 0.1, 0.2]}}}, "in_rev-vdW-DF2": {"apart": {"C6H6*": "C to 1 Ni (×6)", "cyclo[CCHCHCHCHCH]*": "C to 3 Ni; C to 1 Ni (×5)", "H*": "H to 3 Ni"}, "along_the_path": {"before": {"eV_against_the_top_on_the_structures_mesh": -1.25, "parting_C7–H8_Å": 1.1, "bonded": "C to 1 Ni (×6)"}, "top": {"eV_against_the_top_on_the_structures_mesh": 0.0, "parting_C7–H8_Å": 1.85, "bonded": "C to 1 Ni (×4); C to 3 Ni; H to 1 Ni"}, "after": {"eV_against_the_top_on_the_structures_mesh": -0.56, "parting_C7–H8_Å": 3.05, "bonded": "C to 1 Ni (×5); C to 3 Ni; H to 3 Ni"}}, "at_the_top": {"bonds_to_the_slab_Å": {"C1–Ni(s)": [2.04], "C5–Ni(s)": [1.97], "C7–Ni(s)": [1.88, 2.23, 2.24], "H8–Ni(s)": [1.49], "C9–Ni(s)": [1.97], "C11–Ni(s)": [2.35]}, "own_bonds_Å": {"C1–C3": 1.44, "C3–C5": 1.43, "C5–C7": 1.45, "C7–C9": 1.45, "C1–C11": 1.44, "C9–C11": 1.43}, "bader_charge_e": -0.44, "bader_charges_e": {"C1": -0.09, "C3": -0.09, "C5": -0.1, "C7": -0.21, "C9": -0.1, "C11": -0.09}, "work_function_eV": {"clean": 5.33, "with_it": 4.2}, "d_band_centre_of_the_bonded_atoms_when_clean_eV": -1.46, "moment_of_the_cell_μB": {"clean": 41.45, "with_it": 39.67}, "largest_move_of_a_slab_atom_Å": 0.18, "wavenumbers_cm-1": "796i 63 111 124 205 209 217 372 433 499 546 581 621 724 740 769 826 845 902 930 950 972 1083 1107 1184 1277 1329 1331 1389 1399 1829 3034 3036 3042 3046 3057", "structure_Å": "C1 0.00 0.00 2.13; H2 0.89 -0.50 2.53; C3 -1.25 -0.72 2.13; H4 -1.25 -1.76 2.47; C5 -2.49 -0.03 1.99; H6 -3.43 -0.49 2.31; C7 -2.43 1.37 1.60; H8 -4.05 2.28 1.54; C9 -1.27 2.15 1.99; H10 -1.35 3.19 2.31; C11 -0.03 1.44 2.13; H12 0.86 1.98 2.46; Ni(s) 0.29 -0.20 0.12; Ni(s) -2.25 -0.23 0.04; Ni(s) -3.50 1.99 0.18; Ni(s) -0.95 2.01 0.05"}}, "notes": ["No barrier was sought between the gas and its adsorbed state."], "run_times": ["a search for a fragment's poses with the learned potential PET-MAD (76 atoms): 443 s on 16 vCPUs (AMD EPYC).", "a search for a step's saddles with the learned potential PET-MAD (76 atoms): 1,782 s on 16 vCPUs (Intel Xeon).", "rev-vdW-DF2 search for a saddle and its ends in our DFT code, with the learned potential PET-MAD choosing the steps (76 atoms): 935 s on 16 vCPUs (AMD EPYC).", "rev-vdW-DF2 relaxation of a slab in our DFT code (64 atoms): 78 s on 16 vCPUs (AMD EPYC).", "rev-vdW-DF2 single point on a slab in our DFT code, with a search for lower electronic states, 3 runs (64 to 76 atoms): 145 to 168 s each on 16 vCPUs (AMD EPYC, Intel Xeon).", "r²SCAN+rVV10 single point on a slab in our DFT code, with a search for lower electronic states, 2 runs (64 to 76 atoms): 391 to 550 s each on 16 vCPUs (AMD EPYC, Intel Xeon).", "optB88-vdW single point on a slab in our DFT code, with a search for lower electronic states, 2 runs (64 to 76 atoms): 158 to 174 s each on 16 vCPUs (AMD EPYC).", "RPBE single point on a slab in our DFT code, with a search for lower electronic states, 2 runs (64 to 76 atoms): 137 to 316 s each on 16 vCPUs (AMD EPYC, Intel Xeon).", "searches for saddles and their ends with a learned potential, and not DFT (76 atoms): 13 s on one shared H100.", "rev-vdW-DF2 force constants of an adsorbate by finite differences in our DFT code, 2 runs (76 atoms): 864 to 2,473 s each on 16 vCPUs (AMD EPYC, Intel Xeon)."]}